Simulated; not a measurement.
{"formula": "ZrFe6Ge6", "space_group": "P6/mmm", "property": "surface energy and work function", "of": {"face": "(0 0 0 1)", "terminations": ["2 Ge, with Ge at 1.31 Å beneath it as cut", "Ge, with 3 Fe at 0.72 Å beneath it as cut"]}, "method": {"name": "r²SCAN on a slab", "program": "dft", "known_error": "In our r²SCAN tests on four faces of Fe and Ni, work functions were 0.25 to 1.0 eV too low, and Fe's mean surface energy matched measurement; other magnets' are untested."}, "notes": ["The slab was started in the crystal's magnetic order, and no other was tried at the face.", "The surface stress is rough: in our test on one face of a metal, it went from 0.8 to 1.9 N/m with the mesh and the thickness.", "The moments are sizes, for each element's outermost atoms, however deep those lie. Each is within a sphere whose radius is about 0.4 of its atom's shortest bond, so a change in that bond at the face changes the value by that alone.", "The cut breaks 26.9 Fe–Ge (2.50 Å) and 4.5 Ge–Ge (2.61 Å) bonds per nm², for the two new faces together.", "The slab's two sides differ, so its energy and stress are their means, and any pair of numbers is in the order of the terminations.", "The slab is bare and stoichiometric. A learned potential (PET-OMat) chose its cut and starting positions, from which r²SCAN relaxed it, with its middle held. A reconstruction may have been missed, and no other thickness was tried.", "The remaining notes are on the crystal's structure and ground state.", "r²SCAN can give a metal moments that are too large, or that the real one lacks, and can choose the wrong order."], "structure": {"cell": {"a": 5.071, "c": 8.113}, "sites": [["Zr", "1a", 0, 0, 0], ["Fe", "6i", 0.5, 0, 0.2504], ["Ge", "2c", "1/3", "2/3", 0], ["Ge", "2d", "1/3", "2/3", 0.5], ["Ge", "2e", 0, 0, 0.339]], "relaxed_in": "r²SCAN", "starting_structure": "a calculated one from the Materials Project", "slab": {"atoms": 26, "thickness_A": 16.2, "surface_cell": {"a": 5.07, "b": 5.07, "gamma": 120.0}}}, "values": {"mean_surface_energy_J_per_m2": 1.37, "work_function_eV": [5.1, 5.21], "mean_tensile_surface_stress_averaged_over_directions_N_per_m": 2.7, "outer_atoms_move_out_from_slab_middle_A": [{"Ge": 0.16}, {"Ge": 0.03}], "moment_within_spheres_of_topmost_atoms_μB": [{"Fe": 2.64}, {"Fe": 2.92}], "their_moment_within_spheres_in_the_crystal_μB": [{"Fe": 2.54}, {"Fe": 2.54}]}, "ground_state": {"method": "r²SCAN", "program": "dft", "energy_above_hull_meV_per_atom": 0, "magnetic_order": "antiferromagnetic"}, "notes_on_the_results": {"notes": ["Another cut of this face gives 1.42 J/m²."]}, "run_times": {"this_property": ["The learned potential PET-OMat, first guess at the structure, which DFT may not use (13 atoms): 6 s on 4 vCPUs (AMD EPYC).", "The learned potential PET-OMat, screening and relaxations of candidate slabs, 3 runs (at most 96 atoms): from 63 s (1 face) to 2.5 min (12 faces) on 16 vCPUs, summing to 5.1 min.", "r²SCAN relaxation in a fixed cell (26 atoms, 64 k-points, spin-polarised, cell with vacuum, 4 steps): 87 s on 4 vCPUs (AMD EPYC 9R45).", "r²SCAN relaxation in a fixed cell, 3 runs (spin-polarised, cell with vacuum): from 2.1 min (52 atoms, 40 k-points, 5 steps) to 3.3 min (39 atoms, 32 k-points, 6 steps) on 16 vCPUs (AMD EPYC), summing to 8.1 min.", "r²SCAN single point, 3 runs (spin-polarised): from 43 s (13 atoms, 968 k-points) to 8.7 min (13 atoms, 1,155 k-points) on 4 vCPUs, summing to 12 min.", "r²SCAN single point, 5 runs (spin-polarised): from 89 s (26 atoms, 616 k-points) to 4.3 min (52 atoms, 77 k-points, cell with vacuum) on 16 vCPUs, summing to 13 min.", "Together these used 8.0 vCPU-hours.", "These runs were for 4 cuts of its faces together."]}}